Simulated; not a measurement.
{"formula": "Sm2Ti2O5S2", "space_group": "I4/mmm", "property": "electric field gradients and quadrupole couplings", "method": {"name": "r²SCAN", "program": "our DFT code", "known_error": "In our tests on 74 crystals, 83 quadrupole couplings of various elements lay typically 10% from the measured ones, and within 25% four times in five, though small ones can be far off."}, "notes": ["The gradients are for atoms at rest. Vzz is the tensor's principal value of largest size. A coupling is the size of eQVzz/h, for the isotope's tabulated quadrupole moment Q (Stone, IAEA, INDC(NDS)-0833, 2021). A site's number counts its element's sites in the structure's order.", "Any hyperfine field from the 4f moments of Sm is left out.", "The remaining notes are on the crystal's structure and ground state.", "Sm is calculated as trivalent, with its 4f electrons held in the core, so their moment and levels are left out. Its PAW file is pslibrary's, regenerated with an added f projector that was set by agreement with VASP.", "Sm's empty 4f level may really lie below the conduction band, and narrow the gap.", "The gap in r²SCAN is typically 20 to 30% too narrow, by our tests."], "values": {"sites": {"Sm": {"Vzz_1e21_V_per_m2": null}, "Ti": {"Vzz_1e21_V_per_m2": 2.65, "asymmetry": 0.0, "Vzz_axis": "along c (towards a neighbouring O)", "isotope": "49Ti", "quadrupole_coupling_size_MHz": 15.8, "highest_NQR_line_MHz": 3.39}, "O1": {"Vzz_1e21_V_per_m2": 1.94, "asymmetry": 0.0, "isotope": "17O", "quadrupole_coupling_size_MHz": 1.2, "highest_NQR_line_MHz": 0.361}, "O2": {"Vzz_1e21_V_per_m2": 3.27, "asymmetry": 0.29, "isotope": "17O", "quadrupole_coupling_size_MHz": 2.02, "highest_NQR_line_MHz": 0.598}, "S": {"Vzz_1e21_V_per_m2": 1.17, "asymmetry": 0.0, "isotope": "33S", "quadrupole_coupling_size_MHz": 1.96, "highest_NQR_line_MHz": 0.979}}}, "structure": {"cell": {"a": 3.816, "c": 23.136}, "sites": [["Sm", "4e", 0, 0, 0.3344], ["Ti", "4e", 0, 0, 0.0776], ["O", "2a", 0, 0, 0], ["O", "8g", 0, 0.5, 0.0972], ["S", "4e", 0, 0, 0.2038]], "relaxed_in": "r²SCAN", "starting_structure": "a measured one from the Crystallography Open Database"}, "ground_state": {"method": "r²SCAN", "program": "our DFT code", "energy_above_hull_meV_per_atom": 0, "magnetic_order_without_4f_moments": "none"}, "notes_on_the_results": {"notes": ["In 10²¹ V/m², Vzz comes out as +5.64 (asymmetry 0.00) at Sm. That isn't given as a value, since the 4f electrons are frozen as a round shell, which leaves out their own gradient."]}, "run_times": {"this_property": ["Our DFT code, r²SCAN single point with electric field gradients (11 atoms, 256 k-points): 10 s on 4 vCPUs (AMD EPYC)."]}}